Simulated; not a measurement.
{"formula": "Cs2U3S8", "space_group": "C2/m", "property": "band gap", "method": {"name": "HSE06, without phonons or spin–orbit coupling", "program": "dft", "known_error": "We have no test on such magnets, and in our tests on four magnetic dioxides of actinides HSE06 missed the measured gap by 0.3 eV on average."}, "notes": ["HSE06 with spin–orbit coupling isn't set up here for magnets.", "Spin–orbit coupling, which is left out, splits a partly filled f shell, and may change this gap markedly.", "Coordinates of k are in the reciprocal axes of the conventional cell.", "The remaining notes are on the crystal's structure and ground state.", "A partly filled 5f shell has several states in r²SCAN, and a calculation can end in one that is up to 0.1 eV per atom above the lowest, with another gap and another ranking of the magnetic orders.", "The ground state's moments on uranium are the spins alone, without the orbital moments that spin–orbit coupling brings. The real moments on uranium, and their order, may be quite different, or they may vanish.", "r²SCAN puts the filled 5f levels of uranium too high and the empty ones too low, so the real gap may be much wider than r²SCAN's.", "The ground state's two gaps alone don't show whether spin–orbit coupling has inverted the bands.", "r²SCAN+rVV10 can choose the wrong magnetic order, or give one to a crystal that really has none."], "values": {"band_gap_eV": 0.52, "gap_type": "direct", "valence_top_at": "zone-boundary point k = (0.5, 0.5, −0.5)", "conduction_bottom_at": "zone-boundary point k = (0.5, 0.5, −0.5)", "least_direct_gap_eV": 0.52, "band_gap_with_spin_orbit_eV": null}, "structure": {"cell": {"a": 16.423, "b": 8.114, "c": 6.945, "beta": 107.65}, "sites": [["Cs", "4i", 0.2681, 0, 0.8327], ["U", "2a", 0, 0, 0], ["U", "4h", 0, 0.2588, 0.5], ["S", "4i", 0.0888, 0, 0.3939], ["S", "4i", 0.4008, 0, 0.5322], ["S", "8j", 0.0876, 0.2234, 0.8844]], "relaxed_in": "r²SCAN+rVV10", "starting_structure": "a calculated one from the Open Quantum Materials Database"}, "ground_state": {"method": "r²SCAN+rVV10", "program": "dft", "energy_above_hull_meV_per_atom": 38, "band_gap_eV": 0.17, "band_gap_with_spin_orbit_eV": 0.11, "magnetic_order": "ferrimagnetic"}, "notes_on_the_results": {"notes": ["Both edges belong to the majority spin.", "The remaining notes are on the crystal's structure and ground state.", "Against the structure on which the magnetic orders were first compared, the lowest one's relaxation shifts atoms by up to 0.06 Å."]}, "run_times": {"this_property": ["HSE06 single point with band energies, 2 runs (13 atoms, 24 k-points, spin-polarised): 8.3 min (bands at 5 k-points) and 13 min (bands at 7 k-points) on 16 vCPUs (Intel Xeon).", "HSE06 single point with band energies (13 atoms, 24 k-points, bands at 5 k-points, spin-polarised): 9.0 min on 32 vCPUs (Intel Xeon).", "PBEsol+U single point, 8 runs (13 atoms, 9 k-points, spin-polarised): 28 s to 3.5 min each on 4 vCPUs (Intel Xeon), summing to 12 min.", "PBEsol+U search for the lowest filling of the orbitals (13 atoms, 9 k-points, spin-polarised, light settings): 2.7 min on 4 vCPUs (Intel Xeon).", "Together these used 12 vCPU-hours."]}}